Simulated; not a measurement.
{"formula": "Ta4Nb3Co6", "space_group": "R-3m", "property": "orbital make-up of the electronic states", "method": {"name": "r²SCAN, with Löwdin's projections of the states", "program": "our DFT code", "known_error": "In our tests on 61 crystals, our DFT code and VASP agreed within 0.05 eV on a centre and 1 point on a share nine times in ten, but another choice of orbitals often changes a share by 10 to 60% of itself, and typically moves a centre by 0.1 eV, or by 0.3 for an early metal's d and 0.7 for a metal's p."}, "notes": ["Our DFT code projects the states on free atoms' orbitals, made orthogonal by Löwdin's method, and our own script averages over energy, so counts and shares are approximate.", "A shell's centre is the mean energy of the middle 80% of its filled states, over all its element's atoms, and its marks are the means around their 10% and 90% points. Its count includes its share of the bonds, so a formally empty shell has one too.", "Energies are from the Fermi level, and states are counted down to −12 eV, or −17 for Ta 5d and Nb 4d. A shell may have gaps between its marks, so its centre is a mean and needn't be a level. Weight in a distant band can pull a mark far out, and the centre too.", "Densities of states are of both spins, and are converged to about 5%, except beside narrow peaks and in dips. Those at the Fermi level are averaged over about 0.1 eV, so beside a steep edge they take in its tail.", "The rest of the states lies in shells that aren't named, such as most elements' outer s, or in no orbital, as between the atoms. Most metals' empty p shells aren't projected on, so their neighbours' counts and shares take in part of that weight.", "These states are calculated without spin–orbit coupling, which would split Ta 5d.", "The remaining notes are on the crystal's structure and ground state.", "r²SCAN puts the magnetic metals Cr, Fe and Co too low in energy beside many of their compounds, so one that has been made can seem unstable, most of all where that element is among its competing phases.", "r²SCAN can give a metal moments that are too large, or that the real one lacks, and can choose the wrong order."], "caution": "The crystal's structure or ground state is in some doubt; see the notes after the results.", "structure": {"cell": {"a": 4.941, "c": 26.319}, "sites": [["Ta", "6c", 0, 0, 0.1656], ["Ta", "6c", 0, 0, 0.4498], ["Nb", "3a", 0, 0, 0], ["Nb", "6c", 0, 0, 0.3453], ["Co", "18h", 0.1629, 0.8371, 0.7459]], "relaxed_in": "r²SCAN", "starting_structure": "a calculated one from the Open Quantum Materials Database"}, "values": {"filled_shells": {"Ta 5d": {"electrons_per_atom": 4.1, "centre_eV": -2.45, "lower_mark_eV": -4.7, "upper_mark_eV": -0.6}, "Nb 4d": {"electrons_per_atom": 4.4, "centre_eV": -2.36, "lower_mark_eV": -4.5, "upper_mark_eV": -0.5}, "Co 3d": {"electrons_per_atom": 7.8, "centre_eV": -2.3, "lower_mark_eV": -4.0, "upper_mark_eV": -0.7}}, "states_at_the_fermi_level_per_eV_per_atom": 0.88, "mean_states_per_eV_per_atom_in_ranges_from_the_fermi_level": {"−1.5 to 0 eV": 1.19, "−0.3 to 0 eV": 0.94, "0 to 0.3 eV": 0.87, "0 to 1.5 eV": 0.89}, "shares_at_the_fermi_level_percent": {"Co 3d": 40, "Ta 5d": 25, "Nb 4d": 23, "the rest": 11}, "states_at_the_fermi_level_per_eV_per_atom_of_its_element": {"Ta 5d": 0.73, "Nb 4d": 0.89, "Co 3d": 0.77}}, "ground_state": {"method": "r²SCAN", "program": "our DFT code", "energy_above_hull_meV_per_atom": 45, "magnetic_order": "antiferromagnetic"}, "notes_on_the_results": {"notes": ["Within 1.5 eV of the Fermi level the density of states, per eV and atom and averaged over about 0.1 eV, is highest (1.50) at −1.00 eV. Within 1.5 eV of the Fermi level it is lowest (0.75) at +0.75 eV.", "The remaining notes are on the crystal's structure and ground state.", "In its magnetic order, a distortion strains the crystal by up to 1.4% and shifts atoms by up to 0.01 Å, which is averaged out in the structure that is given."]}, "run_times": {"this_property": ["Our DFT code, r²SCAN single point with density of states (13 atoms, 9×9×9 k-mesh, 16×16×16 k-mesh for the density of states, spin-polarised): 11 min on 16 vCPUs (AMD EPYC)."]}}